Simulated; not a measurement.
{"formula": "Rh2Pt4Sb", "space_group": "C2/m", "property": "Bader charges", "method": {"name": "r²SCAN, with Bader's analysis of the density", "program": "our DFT code", "known_error": "In our tests on over 100 crystals, our DFT code's and VASP's mean charges of an element differed by 0.01 e in the median, and by about 0.3 e at most, in perchlorates, where our DFT code's match a calculation with all the electrons."}, "notes": ["Sites are numbered by element in the order of the structure's list, and are given only where an element's atoms differ by 0.05 e or more.", "A Bader charge is not an oxidation state: in a salt it's usually smaller, and in an alloy it also counts how the atoms share the space.", "Our own script averages the atoms' charges, and gives any maximum of the density on a bond between two like atoms of a non-metal or metalloid to those atoms.", "Electrons between the atoms, as in an electride, count as an atom's unless the density has a maximum there.", "The values leave out spin–orbit coupling."], "structure": {"cell": {"a": 8.646, "b": 3.974, "c": 6.391, "beta": 99.61}, "sites": [["Rh", "4i", 0.2893, 0, 0.8648], ["Pt", "4i", 0.1452, 0, 0.4254], ["Pt", "4i", 0.4285, 0, 0.2921], ["Sb", "2a", 0, 0, 0]], "relaxed_in": "r²SCAN", "starting_structure": "a calculated one from the Alexandria database"}, "values": {"mean_charges_e": {"Rh": -0.04, "Pt": -0.21, "Sb": 0.9}, "charges_of_unlike_sites_e": {"Pt1": -0.17, "Pt2": -0.25}, "mean_basin_volumes_Å3": {"Rh": 14.5, "Pt": 16.1, "Sb": 14.9}}, "ground_state": {"method": "r²SCAN", "program": "our DFT code", "energy_above_hull_meV_per_atom": 45, "magnetic_order": "none"}, "run_times": {"this_property": ["Our DFT code, r²SCAN single point with Bader charges (7 atoms, 784 k-points): 34 s on 4 vCPUs (AMD EPYC)."]}}